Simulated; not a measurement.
{"formula": "Sc2Pt", "space_group": "Pnma", "property": "phonon-limited electrical resistivity", "method": {"name": "Harmonic phonons and their coupling to the electrons by linear response in PBEsol, with spin–orbit coupling, and then the Boltzmann equation, whose result our own script scales to the converged plasma energy", "program": "dft", "known_error": "In our tests on 16 heavy metals it gave 0.6 to 1.3 times the measured resistivities, and typically 0.85 times."}, "notes": ["The mesh of phonons stands for a supercell 12 Å wide. The electrons' smearing of 0.4 eV, with which the phonons were calculated, can hide a weak charge-density wave. For the sums over the Fermi surface, the phonons and their coupling were interpolated onto a much denser mesh.", "The resistivity that is given without an axis is the inverse of the conductivity's mean over directions, the mean free path is a mean too, and the plasma energy a root mean square.", "Spin fluctuations are left out, and if they are strong here they would add to the resistivity.", "In our tests on 19 superconductors, which were without spin–orbit coupling, λ in PBEsol missed the value inferred from experiment by a factor of 1.4 on average.", "It's in PBEsol since we don't run r²SCAN's linear response with spin–orbit coupling."], "caution": "Some of these results are doubtful; see the notes after them.", "values": {"resistivity_300K_microohm_cm": 160, "resistivity_by_axis_300K_microohm_cm": {"a": 250, "b": 120, "c": 160}, "resistivity_rise_300K_percent_per_K": 0.36, "resistivity_77K_microohm_cm": 29, "resistivity_of_8nm_wire_along_best_of_three_axes_300K_microohm_cm": 140, "current_weighted_mean_free_path_300K_nm": 1.7, "drude_lifetime_300K_fs": 8.8, "electronic_thermal_conductivity_by_wiedemann_franz_300K_W_per_m_K": 4.5, "plasma_energy_eV": 1.8, "plasma_energy_by_axis_eV": {"a": 1.5, "b": 2.1, "c": 1.8}, "root_mean_square_fermi_speed_1e6_m_per_s": 0.15, "states_of_both_spins_at_fermi_level_per_eV_per_atom": 1.15, "electron_phonon_coupling_lambda": 0.5, "transport_electron_phonon_coupling": 0.5, "phonon_energy_below_which_half_of_the_transport_coupling_lies_meV": 12, "phonon_energy_below_which_half_of_the_resistivity_at_77K_lies_meV": 8.9}, "structure": {"cell": {"a": 6.608, "b": 4.494, "c": 8.22}, "sites": [["Sc", "4c", 0.0123, 0.25, 0.1725], ["Sc", "4c", 0.1475, 0.25, 0.5776], ["Pt", "4c", 0.2413, 0.25, 0.9032]], "relaxed_in": "r²SCAN", "starting_structure": "a measured one from the Crystallography Open Database"}, "ground_state": {"method": "r²SCAN", "program": "dft", "energy_above_hull_meV_per_atom": 0, "magnetic_order": "none"}, "notes_on_the_results": {"notes": ["The values aren't for the structure given, but for the one to which it relaxes again in PBEsol without spin–orbit coupling, where its volume is 2.8% smaller.", "The density of states is averaged over much less than 0.1 eV, and a mean over that range differs from it.", "In μΩ cm, the resistivity is 1207 times the transport coupling, λ_tr, over the square of the plasma energy in eV, times 0.96 for how fully 300 K excites the phonons, and times 0.96 for the rest: the current favours the states that scatter least, and the bands change within kT of the Fermi level. The rise with temperature and the value at 77 K are by Ziman's formula, which at 77 K lay 10 to 80% above the full Boltzmann equation in our tests.", "The mean free path is so short that a real crystal's resistivity would begin to saturate, below the value given. The wire is a square one along b, the best of three directions at right angles, whose walls scatter every electron diffusely. Wires in other directions may differ: in our two tests on cubic metals, they gave up to 7% more in NiAl, and about twice as much in ReO₃.", "The mean free path isn't scaled to the converged plasma energy, and its convergence with the mesh for the Fermi surface wasn't checked. With an eighth of the points on the mesh for the Fermi surface, the resistivity comes out within 1%, and the wire's differs by under 1%. The density of states on the mesh for the Fermi surface is 6% above the converged one, so λ is probably about as much too high. The figure that is given for the states at the Fermi level is the converged one, and not the mesh's. The phonons' own mesh wasn't refined. At q = (0, 0, 0.5), q = (0, 0.5, 0.5), q = (0.5, 0, 0.5) and q = (0.5, 0.5, 0.5) in the reciprocal axes of the cell that is given, where a distortion would double the primitive cell, the phonons are merely interpolated, so an instability there could be missed.", "The remaining notes are on the crystal's structure and ground state.", "Learned potentials relaxed some other structures of this formula and put them higher, and DFT didn't calculate them, so one may still be lower."]}, "run_times": {"this_property": ["PBEsol single point, 2 runs (12 atoms): 11 s (54 k-points) and 17 s (400 k-points) on 4 vCPUs (Intel Xeon).", "PBEsol relaxation (12 atoms, 144 k-points, 6 steps): 17 s on 4 vCPUs (AMD EPYC 9R45).", "PBEsol+SOC DFPT electron–phonon coupling with its ground state, Boltzmann resistivity and Eliashberg equations (12 atoms, 216 k-points, 8-point q-mesh, 4,096-point fine k- and q-mesh): 5.7 h on 60 vCPUs (Intel Xeon).", "Together these used 342 vCPU-hours."]}}